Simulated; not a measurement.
{"formula": "NiPt6Sn", "space_group": "P4/mmm", "property": "magnetic moments under pressure", "method": {"name": "r²SCAN, from cells of slightly less and more volume with the shape and atoms relaxed, at 0 K", "program": "dft", "known_error": "In our tests of r²SCAN on three strongly magnetic metals, the net moment's fall with pressure was within 12% of the measured one in two of them, but three times too small in YFe₂, and in 29 crystals whose d ln m/d ln V was 1 or more, another meta-GGA found no magnetic order in half, and typically differed by a factor of two in the rest."}, "notes": ["The values leave out spin–orbit coupling.", "The remaining notes are on the crystal's structure and ground state.", "r²SCAN can give a metal moments that are too large, or that the real one lacks, and can choose the wrong order."], "caution": "Some of these results are doubtful; see the notes after them.", "values": {"log_moment_slope_with_log_volume": 1.06, "hydrostatic_bulk_modulus_GPa": 225}, "structure": {"cell": {"a": 3.957, "c": 7.872}, "sites": [["Ni", "1a", 0, 0, 0], ["Pt", "1c", 0.5, 0.5, 0], ["Pt", "1d", 0.5, 0.5, 0.5], ["Pt", "4i", 0, 0.5, 0.2382], ["Sn", "1b", 0, 0, 0.5]], "relaxed_in": "r²SCAN", "starting_structure": "a calculated one from the Alexandria database"}, "ground_state": {"method": "r²SCAN", "program": "dft", "energy_above_hull_meV_per_atom": 44, "magnetic_order": "antiferromagnetic"}, "notes_on_the_results": {"notes": ["With 2% less and more volume (steps of 0.02 in ln V), and the shape and atoms relaxed, in the same magnetic order, the pressure changes by +4.74 and −4.27 GPa, which is a bulk modulus of 225 GPa. Each 1% of volume changes a by 0.32% and c by 0.36%.", "The integral of the spin density's size, which is 0.20 μB per atom, changes by −2.34% when squeezed and by +1.89% when stretched, so d ln m/d ln V is 1.06.", "Its elastic constants didn't settle whether the structure is mechanically stable, and these results are for it with its symmetry kept.", "The remaining notes are on the crystal's structure and ground state.", "In its magnetic order, a distortion strains the crystal by up to 0.9% and shifts atoms by up to 0.04 Å, which is averaged out in the structure that is given."]}, "run_times": {"this_property": ["r²SCAN relaxation in a fixed cell, 6 runs (16 atoms, 400 k-points, spin-polarised): from 47 s (2 steps) to 1.9 min (3 steps) on 16 vCPUs, summing to 8.2 min."]}}